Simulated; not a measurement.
{"formula": "Cs4Fe2O5", "space_group": "C2/c", "property": "magnetic ground state among collinear orders", "method": {"name": "r²SCAN+U (U = 2.5 eV on Fe)", "program": "dft", "known_error": "On oxides and halides with a U in our tests, it told rightly whether a magnet has a net moment or is an antiferromagnet in 158 of 184, missed measured ordered moments by 0.3 μB on average, and gave an order to 10 of 11 that really have none. Its competing phases and elements may have used one too. Put on one zero, their energies agreed within 0.13 meV per atom in nine of ten, but about one magnetic run in fifty ended in another state."}, "notes": ["The moments are spins alone, and a site's is that within a sphere whose radius is about 0.4 of its atom's shortest bond.", "A label such as O3 counts that element's sites, in the structure's order.", "In our tests on oxides, the gap in r²SCAN with a U missed measured ones by 0.5 eV on average, and was about as often too wide as too narrow."], "caution": "Some of these results are doubtful; see the notes after them.", "values": {"magnetic_order": "antiferromagnetic", "kind_of_order_is_decided_in_this_method": true, "net_moment_μB_per_formula_unit": 0.0, "site_moments_μB": {"Fe": [3.61, -3.61], "O3": [0.23, -0.23]}, "list_of_orders": [{"order": "spins opposed in all of the Fe–Fe pairs at 2.75 Å, all at 3.82 Å, all at 6.30 Å and none at 6.49 Å", "energy_meV_per_magnetic_atom": -126}, {"order": "spins opposed in all of the Fe–Fe pairs at 2.75 Å, all at 3.82 Å, none at 6.30 Å and half at 6.49 Å", "energy_meV_per_magnetic_atom": -126}, {"order": "the ground state's order (spins opposed in all of the Fe–Fe pairs at 2.75 Å, all at 3.82 Å, all at 6.30 Å and all at 6.49 Å)", "energy_meV_per_magnetic_atom": -126}, {"order": "spins opposed in none of the Fe–Fe pairs at 2.75 Å, all at 3.82 Å, all at 6.30 Å and half at 6.49 Å", "energy_meV_per_magnetic_atom": -78}, {"order": "parallel spins", "energy_meV_per_magnetic_atom": 0}]}, "structure": {"cell": {"a": 7.454, "b": 18.169, "c": 7.689, "beta": 107.13}, "sites": [["Cs", "4e", 0, 0.0183, 0.25], ["Cs", "4e", 0, 0.4661, 0.25], ["Cs", "8f", 0.1542, 0.3214, 0.614], ["Fe", "8f", 0.1487, 0.1585, 0.9006], ["O", "4c", 0.25, 0.25, 0], ["O", "8f", 0.1204, 0.1526, 0.6422], ["O", "8f", 0.2224, 0.4186, 0.9682]], "relaxed_in": "r²SCAN+U (U = 2.5 eV on Fe)", "starting_structure": "a calculated one from the Materials Project"}, "ground_state": {"method": "r²SCAN+U", "program": "dft", "energy_above_hull_meV_per_atom": 0}, "notes_on_the_results": {"notes": ["By their coarse meshes of k-points, the list's energies can be several meV off.", "Learned potentials relaxed some other structures of this formula and put them higher, and DFT didn't calculate them, so one may still be lower.", "Spins are opposed in all of the Fe–Fe pairs at 2.69 Å and in all at 3.78 Å. The spins form alternating (001) layers, 1.5 to 2.2 Å apart. The pairs that O bridges at over 140° are Fe–O–Fe at 3.78 Å (180°), all opposed.", "No state is clearly lower than this one, of those found from 14 collinear starts. The list's distances and energies, per Fe, are from rougher runs with fewer k-points, on the structure relaxed from parallel spins. With the two compared states relaxed and with the full k-points, this state lies 136 meV per Fe below parallel spins. The list leaves out further states, from −78 up."]}}